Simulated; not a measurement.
{"material": "amorphous Sb₃₁Ge₂₃P₇Se₃₉", "nominal_atomic_percent": {"Ge": 23.0, "P": 7.0, "Sb": 31.0, "Se": 39.0}, "how_its_cells_were_made": "A learned potential (a NEP) cooled 6 melts of about 100 atoms (starting temperature 1200 K) at 0.7 K/ps, under 0.3 GPa, and another, PET-MAD, annealed them. VASP, in r²SCAN+rVV10 without spin, then relaxed each glass's atoms and volume at 0 K. The melts were cooled under a load, which was chosen to bring six trial glasses near their measured densities. So fast a quench leaves more disorder than a real glass has, and the composition may really crystallise or unmix.", "cell": "Number 2 of 6. One cell's values scatter about the glass's.", "atoms_in_the_cell": {"Ge": 23, "P": 7, "Sb": 31, "Se": 39}, "structure": {"method": "A learned potential's quench, last relaxed in r²SCAN+rVV10 by our DFT code.", "cubic_cell_side_angstrom": 14.044, "positions_angstrom": {"Ge": [[1.56, 3.56, 9.93], [13.44, 13.58, 6.4], [11.33, 1.11, 3.89], [8.97, 12.68, 5.72], [0.12, 2.6, 11.85], [6.88, 1.21, 7.73], [10.91, 12.89, 1.43], [11.84, 2.83, 0.24], [1.96, 2.51, 13.46], [13.69, 11.54, 3.47], [6.46, 11.32, 6.99], [8.92, 0.65, 11.6], [7.49, 8.61, 1.04], [5.12, 9.29, 1.77], [13.44, 6.72, 9.1], [3.52, 4.69, 11.05], [4.4, 5.73, 3.57], [10.08, 7.08, 11.07], [12.86, 0.8, 13.19], [13.18, 13.92, 8.8], [2.1, 8.15, 10.54], [3.13, 13.97, 1.22], [0.43, 13.22, 0.36]], "P": [[6.46, 12.26, 10.77], [4.61, 13.14, 9.88], [13.07, 13.45, 2.27], [0.7, 4.8, 8.18], [6.86, 13.74, 12.35], [5.48, 13.38, 7.86], [9.52, 3.16, 0.31]], "Sb": [[9.31, 1.18, 8.91], [8.79, 4.15, 9.11], [1.42, 8.38, 3.68], [8.44, 8.01, 7.36], [2.56, 3.99, 4.69], [6.8, 6.51, 13.36], [13.66, 10.97, 10.58], [10.42, 10.24, 1.93], [10.87, 13.12, 12.73], [11.05, 9.18, 7.46], [4.36, 11.35, 0.25], [0.42, 5.32, 1.67], [8.05, 3.67, 3.56], [10.18, 5.74, 3.28], [9.59, 5.45, 6.64], [9.35, 5.75, 0.45], [12.74, 3.31, 6.56], [4.75, 3.24, 7.87], [3.26, 7.32, 1.71], [5.55, 1.9, 13.11], [3.47, 13.97, 6.12], [5.79, 10.12, 12.09], [5.23, 10.38, 4.29], [12.28, 3.72, 2.74], [6.91, 12.68, 0.72], [8.24, 10.96, 3.7], [5.44, 7.08, 5.67], [7.96, 8.13, 4.48], [2.87, 5.54, 7.15], [1.06, 9.11, 13.99], [3.36, 11.14, 8.83]], "Se": [[0.96, 13.24, 10.17], [1.12, 8.53, 8.44], [1.62, 2.09, 1.69], [10.95, 5.01, 10.26], [5.52, 9.7, 8.61], [3.42, 4.43, 13.44], [5.59, 3.75, 10.41], [0.51, 5.83, 4.31], [13.04, 4.45, 12.96], [11.39, 12.96, 5.27], [10.96, 7.35, 13.25], [2.72, 10.38, 11.26], [9.36, 0.28, 2.56], [5.62, 0.96, 1.52], [2.76, 1.8, 8.82], [3.39, 8.92, 5.55], [13.25, 11.05, 13.29], [13.44, 7.8, 1.48], [7.47, 0.49, 5.48], [7.12, 4.61, 5.81], [0.55, 7.29, 12.06], [4.28, 12.78, 3.94], [12.09, 9.8, 3.88], [10.33, 2.36, 5.81], [4.15, 6.95, 10.54], [1.58, 10.84, 2.3], [4.57, 2.02, 5.14], [8.53, 2.93, 12.32], [12.28, 6.95, 6.89], [3.27, 0.55, 12.71], [7.72, 7.21, 10.96], [11.58, 12.38, 9.6], [12.59, 2.15, 9.0], [10.97, 9.1, 10.11], [0.25, 1.51, 5.39], [8.1, 10.33, 13.36], [0.69, 11.75, 5.68], [8.75, 11.7, 7.88], [6.1, 4.79, 2.13]]}}, "density": {"method": "The volume that VASP's r²SCAN+rVV10 gave after the learned potential's quench.", "known_error": "It was about 4% under the measured density in 32 chalcogenide glasses and films.", "g_per_cm3": 5.24}, "thermal_conductivity": {"method": "Calculated by the harmonic theory of Allen and Feldman, in r²SCAN+rVV10 without spin, by our plane-wave PAW DFT code. That relaxed the cell's atoms again at its volume, to 0.003 eV/Å, and found its force constants by perturbation theory, at 300 eV and Γ. They were interpolated to 4×4×4 wavevectors, with the long-ranged forces of the Born charges. A mode's diffusivity sums its couplings to the others by the heat flux, and we gave that sum's delta function a Gaussian's standard deviation of 0.39 meV, which is four spacings of the lower half of the modes. The modes have Bose–Einstein statistics, and the structure is frozen at every temperature. Anharmonicity, the long free paths of sound waves, any electrons' heat and a film's interfaces are left out.", "known_error": "It usually reads low, and it failed its check on changes. For about 35 chalcogenide glasses and films at room temperature, it gave a median of about 0.75 of the measured value, and 0.6 to 1.15 for eight in ten. Most bulk selenides read about 0.7, as did Ge₂Sb₂Te₅, the best-measured film, while one laboratory's films and two Te-rich glasses mostly read high. It followed the changes among bulk Ge–Ga–Se glasses, but among like tellurides it did worse than assuming none. Other temperatures are unchecked, and many such glasses soften or crystallise below 600 K.", "at_300_k_w_per_m_k": 0.178, "along_x_y_and_z_at_300_k_w_per_m_k": [0.175, 0.178, 0.182], "by_temperature_w_per_m_k": {"100 K": 0.161, "150 K": 0.171, "200 K": 0.175, "250 K": 0.177, "300 K": 0.178, "400 K": 0.179, "500 K": 0.18, "600 K": 0.18}}, "dielectric_response": {"method": "Perturbation theory in r²SCAN+rVV10 by our DFT code, on one shifted k-point, with the ions' part from the harmonic modes at Γ. One soft mode can dominate that part in a cell.", "known_error": "These weren't checked against measurements, and defect levels in a quenched cell's gap can inflate them. In 99 chalcogenide cells the electronic constant was a median 6% above that of a method in VASP, and the static one 9%. In this cell, the program warned that the k-points may be too few for this response.", "electronic_dielectric_constant": 20.7, "static_dielectric_constant": 34.1, "mean_born_charges_e": {"Ge": 1.87, "P": -1.16, "Sb": 1.72, "Se": -2.26}}, "run_times": ["r²SCAN+rVV10 relaxation, perturbation theory with a field and Allen–Feldman sums in our DFT code (100 atoms): 981 s on 16 vCPUs (AMD EPYC)."]}